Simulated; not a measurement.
{"material": "amorphous Al₀.₈Nd₀.₂O₁.₅ on 4H-SiC", "family": "amorphous insulators on GaN and silicon carbide", "design": {"channel": "4H-SiC", "host": "Al", "guest": "Nd", "share": 0.2, "nitrogen": 0}, "what": "band alignment of amorphous Al₀.₈Nd₀.₂O₁.₅ on 4H-SiC(0001)", "method": "The line-up is the mean of 10 stacks in r²SCAN, and the insulator's edges are the median of 6 vibrating cells in dielectric-dependent PBE0. All were quenched with the learned potential PET-MAD. The channel's edges are HSE06's, with spin–orbit coupling. The code is our DFT code, but for the channel's lattice and spin–orbit shift and the permittivity, which are VASP's. The interfaces are abrupt, with no interlayer. A stack has a gap if r²SCAN gives it over 0.3 eV at its one k-point. The others are averaged in, and the barriers are unsound if they are the majority. VASP is version 6.6.1, in our patched build r9 for the channel, and our patched build r10 for the permittivity. Stacks and cells of the glass are tested by their structures, with limits of our own, and those that fail are left out of the means. A stack fails if no chain of bonds leads through its insulator, if it holds a molecule of N₂, or if it partly crystallised. A cell of the glass fails for either of the last two reasons, and also counts as partly crystallised if neighbouring cations' bond-order vectors q₆ overlap by over 0.5 on average. One with a bond between two anions is also run in r²SCAN on 2×2×2 k-points, and fails unless it has a gap of at least 0.5 eV there. Any that fail several tests are counted under only one. The method's own check against measurements was made without these tests. PET-MAD gives forces in two ways, as the gradient of its energy and by a quicker direct prediction, which needn't agree with it. The glass alone was quenched with the gradient. The stacks, and the glasses in the method's own check against measurements, were quenched with the direct forces. On average, the middles of the stacks' films are 92% as dense as the glass. The optical permittivity is from r²SCAN in VASP.", "check_against_measurements": {"summary": "Barriers for holes were compared with 18 photoemission values from three groups, mostly of simple oxides on GaN. A change of insulator within one group's values was 0.63 eV off, against 1.03 eV for predicting no change, but among the metal oxides alone it was hardly better than predicting no change. Barriers for electrons failed the same check (1.6 eV off, no better than no change), and oxynitrides, the interface's own dipole and the other properties are unchecked.", "properties": {"barrier for holes": {"bar": "missed, with an error in a change of 0.63 eV, where 0.5 was allowed and predicting no change gives 1.03", "least_change_taken_as_resolved": "0.65 eV"}}, "failed": {"barrier for electrons": "an error in a change of 1.63 eV, against a bar of 0.50 and 1.60 for predicting no change"}}, "known_limit": "Against 12 measured cases on GaN and SiC, ten of this method's conduction edges were within about 0.8 eV, as often high as low. MgO's was about 3 eV too low, and that of an oxide of Al and Ti 1.5 eV too high. So a change in the barrier for electrons between insulators was no better than predicting none. Where our DFT code holds a lanthanide's 4f shell in the core, it uses pslibrary's PAW files with an added f projector. That projector was set by agreement with VASP, so a repeat in VASP isn't wholly independent.", "caveats": ["The learned potential treated Nd as La. DFT has Nd with its 4f shell in the core, so the edges leave out any 4f levels.", "By our own rule, a cell is partly crystallised if its cations' strongest Bragg peak is over half a perfect crystal's. Glassy ones have 0.15 to 0.4 of it, and some lie between.", "The hybrid's gaps of these glasses can miss those of real films by about 2 eV either way. Silica's is 9.9 eV against a measured 8.9 (Afanas'ev and Stesmans, 2000), and MgO's barriers on GaN are 2.3 eV for holes and 0.1 for electrons, against a measured 1.2 and 2.8 (Supardan and colleagues, 2019)."], "against_photoemission": "This very pair wasn't compared. In the check's Al₂O₃ on 4H-SiC, the insulator's conduction edge over the channel's valence edge is 0.82 eV below one group's measured value, and the barrier for holes is 0.71 eV above one group's measured value. This design may miss by another amount.", "percent_of_stacks_with_a_gap": 100.0, "channel_gap_ev": 3.137, "values": {"electron_barrier_ev": 0.848, "hole_barrier_ev": 2.545, "insulator_gap_ev": 6.53, "density_g_cm3": 3.902, "optical_permittivity": 2.962}, "standard_errors_of_sampling": {"electron_barrier_ev": 0.125, "hole_barrier_ev": 0.105, "insulator_gap_ev": 0.147, "density_g_cm3": 0.022, "optical_permittivity": 0.014}, "tests_of_the_structures": {"stacks": {"calculated": 10, "passed": 10}, "cells_of_the_glass": {"calculated": 6, "passed": 6}}, "definitions": "The barrier for holes is the channel's valence edge less the insulator's, and that for electrons is the insulator's conduction edge less the channel's. By our own rule, the glass's valence edge passes over one filled level for every 20 anions, which in oxides usually puts it 0.2 to 0.7 eV under the highest, and with nitrogen can put it further. Its conduction edge passes over up to as many empty levels that are spread over fewer than ten atoms.", "run_times": ["r²SCAN and HSE06 on the channel's crystal in our DFT code (8 atoms): 8 s on 16 vCPUs (Intel Xeon).", "melt and quench of the insulator on the channel with PET-MAD, 10 runs (290 atoms): 1,314 to 1,888 s each on 16 vCPUs (AMD EPYC).", "r²SCAN relaxation of the stack in our DFT code, 10 runs (386 atoms): 191 to 521 s each on 16 vCPUs (AMD EPYC).", "melt, quench and vibrations of the glass with PET-MAD, on its energy's gradient, 6 runs (115 atoms): 3,627 to 3,780 s each on 4 vCPUs (AMD EPYC).", "r²SCAN relaxation of the glass in our DFT code, 6 runs (115 atoms): 89 to 259 s each on 16 vCPUs (AMD EPYC, Intel Xeon).", "levels of the glass in our DFT code, once with HSE06 and twice with dielectric-dependent PBE0, 6 runs (115 atoms): 187 to 469 s each on 16 vCPUs (AMD EPYC, Intel Xeon)."]}